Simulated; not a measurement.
{"formula": "C14H10S5", "space_group": "P-1", "property": "Bader charges", "method": {"name": "r²SCAN+rVV10, with Bader's analysis of the density", "program": "our DFT code", "known_error": "In our tests on over 100 crystals, our DFT code's and VASP's mean charges of an element differed by 0.01 e in the median, and by about 0.3 e at most, in perchlorates, where our DFT code's match a calculation with all the electrons."}, "notes": ["Sites are numbered by element in the order of the structure's list, and are given only where an element's atoms differ by 0.05 e or more.", "A Bader charge is not an oxidation state: in a salt it's usually smaller, and in an alloy it also counts how the atoms share the space.", "Our own script averages the atoms' charges, and gives any maximum of the density on a bond between two like atoms of a non-metal or metalloid to those atoms.", "The remaining notes are on the crystal's structure and ground state.", "In a crystal of molecules, the gap in r²SCAN+rVV10 was typically 35 to 45% narrower than by G₀W₀ in our tests."], "values": {"mean_charges_e": {"C": -0.11, "H": 0.05, "S": 0.2}, "charges_of_unlike_sites_e": {"C1": -0.14, "C2": -0.13, "C3": -0.03, "C4": -0.03, "C5": -0.01, "C6": -0.01, "C7": -0.18, "C8": -0.18, "C9": 0.0, "C10": 0.0, "C11": -0.15, "C12": -0.15, "C13": -0.26, "C14": -0.26, "S1": 0.19, "S2": 0.18, "S3": 0.27, "S4": 0.18, "S5": 0.19}, "mean_basin_volumes_Å3": {"C": 10.1, "H": 6.6, "S": 25.9}}, "structure": {"cell": {"a": 7.309, "b": 7.712, "c": 12.392, "alpha": 84.11, "beta": 84.32, "gamma": 78.01}, "sites": [["C", "2i", 0.0125, 0.3867, 0.3584], ["C", "2i", 0.015, 0.4926, 0.2574], ["C", "2i", 0.064, 0.9645, 0.2376], ["C", "2i", 0.0674, 0.0676, 0.1388], ["C", "2i", 0.0993, 0.8387, 0.9011], ["C", "2i", 0.1058, 0.0459, 0.7034], ["C", "2i", 0.1606, 0.4326, 0.7745], ["C", "2i", 0.1651, 0.6204, 0.596], ["C", "2i", 0.2147, 0.3246, 0.8772], ["C", "2i", 0.2238, 0.7234, 0.495], ["C", "2i", 0.2701, 0.8558, 0.8449], ["C", "2i", 0.2734, 0.9596, 0.7458], ["C", "2i", 0.3644, 0.2103, 0.3011], ["C", "2i", 0.3668, 0.3103, 0.2055], ["H", "2i", 0.0991, 0.755, 0.9769], ["H", "2i", 0.11, 0.1246, 0.6259], ["H", "2i", 0.1437, 0.8604, 0.4924], ["H", "2i", 0.139, 0.2156, 0.8944], ["H", "2i", 0.1942, 0.8925, 0.2689], ["H", "2i", 0.2004, 0.0761, 0.0933], ["H", "2i", 0.1839, 0.4072, 0.9463], ["H", "2i", 0.202, 0.6649, 0.4217], ["H", "2i", 0.3644, 0.2668, 0.8725], ["H", "2i", 0.3723, 0.7287, 0.4919], ["S", "2i", 0.2178, 0.2748, 0.4175], ["S", "2i", 0.2242, 0.5224, 0.1815], ["S", "2i", 0.3273, 0.4889, 0.6767], ["S", "2i", 0.478, 0.756, 0.9068], ["S", "2i", 0.4864, -0.0024, 0.6769]], "relaxed_in": "r²SCAN+rVV10", "starting_structure": "a measured one from the Crystallography Open Database"}, "ground_state": {"method": "r²SCAN+rVV10", "program": "our DFT code", "energy_above_hull_meV_per_atom": 188, "magnetic_order": "none"}, "run_times": {"this_property": ["Our DFT code, r²SCAN+rVV10 single point with Bader charges (58 atoms, 60 k-points): 33 s on 16 vCPUs (AMD EPYC)."]}}